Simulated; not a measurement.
{"formula": "Rb2BaHg2Se4", "space_group": "C2/m", "property": "effective masses", "method": {"name": "r²SCAN+rVV10 without spin–orbit coupling or phonons, as the bare bands' conductivity masses, averaged over each edge's carriers at 300 K", "program": "The DFT code and BoltzTraP2 26.3.1", "known_error": "In our tests against HSE06 with spin–orbit coupling, r²SCAN's mean masses were 8% off for the electrons of 12 semiconductors and 13% off for the holes of nine, which were mostly too light."}, "notes": ["A carrier's mass is the harmonic mean over directions.", "The distance to the next band is the least at one k-point, among the states within 0.1 eV of the edge.", "Spin–orbit coupling on its heavy atoms can change the masses markedly.", "Coordinates of k are in the reciprocal axes of the conventional cell.", "The remaining notes are on the crystal's structure and ground state.", "Without spin–orbit coupling, a narrow gap in r²SCAN+rVV10 of a compound of Sb, Te, Hg or Tl can be too wide as well as too narrow."], "caution": "Some of these results are doubtful; see the notes after them.", "structure": {"cell": {"a": 17.005, "b": 4.46, "c": 8.26, "beta": 110.19}, "sites": [["Rb", "4i", 0.1278, 0, 0.5555], ["Ba", "2a", 0, 0, 0], ["Hg", "4i", 0.3329, 0, 0.0162], ["Se", "4i", 0.2109, 0, 0.189], ["Se", "4i", 0.4767, 0, 0.2623]], "relaxed_in": "r²SCAN+rVV10", "starting_structure": "a calculated one from the Alexandria database"}, "values": {"electron_mass_mₑ": 0.23, "electron_masses_by_direction_mₑ": {"along b": 0.18, "at 8° from the normal to the ab plane": 0.24, "at 8° from a": 0.31}, "electron_density_of_states_mass_mₑ": 0.23, "effective_density_of_conduction_states_at_300_K_per_cm3": 2.7e+18, "conduction_bottom_at": "Γ", "distance_to_the_next_conduction_band_eV": 0.47, "hole_mass_mₑ": 1.2, "hole_masses_by_direction_mₑ": {"along c": 0.61, "along b": 1.1, "normal to the bc plane": 49}, "hole_density_of_states_mass_mₑ": 5.5, "effective_density_of_valence_states_at_300_K_per_cm3": 3.2e+20, "valence_top_at": "near k = (0.83, 0.13, 0)", "distance_to_the_next_valence_band_eV": 0.0}, "ground_state": {"method": "r²SCAN+rVV10", "program": "dft", "energy_above_hull_meV_per_atom": 15, "magnetic_order": "none"}, "notes_on_the_results": {"notes": ["With spin–orbit coupling the valence top is at Γ, so the holes' masses may differ from these."]}, "run_times": {"this_property": ["r²SCAN+rVV10 single point with band energies, 5 runs (9 atoms, 36 k-points): from 9 s to 24 s (both of those: bands at 320 k-points) on 16 vCPUs, summing to 70 s.", "r²SCAN+rVV10 single point with band energies, 2 runs (9 atoms, 36 k-points): 10 s (bands at 15 k-points) and 13 s (bands at 1 k-point) on 4 vCPUs (Intel Xeon).", "BoltzTraP2, band interpolation and Boltzmann transport (9 atoms, 4 bands, 590 irreducible k-points): 40 s on 4 vCPUs (Intel Xeon).", "Together these used 23 vCPU-minutes."]}}